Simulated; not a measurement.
{"formula": "Sn3I4Br2", "space_group": "P-3m1", "property": "band gap", "method": {"name": "HSE06, without phonons or spin–orbit coupling, but for the values that name the coupling", "program": "dft", "known_error": "In our tests on 31 oxides and halides of Zn, Cd, Ga, In, Ge, Sn or Sb, HSE06's gap was nearly always narrower than the measured one, by 0.55 eV on average."}, "notes": ["HSE06's band edges were sought on its k-mesh, at points where the ground state's bands lie at or near their edges, and where its own levels pointed to a narrower gap. So a place that symmetry doesn't fix is usually taken from those bands, and is only rough.", "The change that spin–orbit coupling makes to the gap is from HSE06 made self-consistent with it.", "Coordinates of k are in the reciprocal axes of the conventional cell."], "structure": {"cell": {"a": 4.428, "c": 20.394}, "sites": [["Sn", "1a", 0, 0, 0], ["Sn", "2d", "1/3", "2/3", 0.3239], ["I", "2d", "1/3", "2/3", 0.0924], ["I", "2d", "1/3", "2/3", 0.5829], ["Br", "2c", 0, 0, 0.2469]], "relaxed_in": "r²SCAN+rVV10", "starting_structure": "a calculated one from the Open Quantum Materials Database"}, "values": {"band_gap_eV": 2.26, "gap_type": "indirect, but nearly direct", "valence_top_at": "near k = (0.07, 0.07, 0.49)", "conduction_bottom_at": "A", "least_direct_gap_eV": 2.29, "least_direct_gap_at": "A", "band_gap_with_spin_orbit_eV": 2.1, "gap_type_with_spin_orbit": "direct, or nearly so", "least_direct_gap_with_spin_orbit_eV": 2.1}, "ground_state": {"method": "r²SCAN+rVV10", "program": "dft", "energy_above_hull_meV_per_atom": 27, "band_gap_eV": 1.87, "band_gap_with_spin_orbit_eV": 1.73, "magnetic_order": "none"}, "notes_on_the_results": {"notes": ["At their nearest, the two edges' k-points lie 0.19 Å⁻¹ apart."]}, "run_times": {"this_property": ["HSE06 single point with band energies, 2 runs (9 atoms, bands at 3 k-points): 19 s (36 k-points) and 22 s (16 k-points) on 16 vCPUs.", "HSE06+SOC single point with band energies (9 atoms, 16 k-points, bands at 3 k-points): 3.3 min on 16 vCPUs (Intel Xeon).", "Together these used 63 vCPU-minutes."]}}